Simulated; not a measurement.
{"formula": "LaPd2Zn5", "space_group": "Immm", "property": "Bader charges", "method": {"name": "r²SCAN, with Bader's analysis of the density", "program": "our DFT code", "known_error": "In our tests on over 100 crystals, our DFT code's and VASP's mean charges of an element differed by 0.01 e in the median, and by about 0.3 e at most, in perchlorates, where our DFT code's match a calculation with all the electrons."}, "notes": ["A Bader charge is not an oxidation state: in a salt it's usually smaller, and in an alloy it also counts how the atoms share the space.", "Our own script averages the atoms' charges, and gives any maximum of the density on a bond between two like atoms of a non-metal or metalloid to those atoms.", "Electrons between the atoms, as in an electride, count as an atom's unless the density has a maximum there."], "structure": {"cell": {"a": 4.023, "b": 7.317, "c": 9.718}, "sites": [["La", "2a", 0, 0, 0], ["Pd", "4j", 0.5, 0, 0.2444], ["Zn", "2d", 0.5, 0, 0.5], ["Zn", "8l", 0, 0.1807, 0.3558]], "relaxed_in": "r²SCAN", "starting_structure": "a calculated one from the Alexandria database"}, "values": {"mean_charges_e": {"La": 1.56, "Pd": -0.96, "Zn": 0.07}, "mean_basin_volumes_Å3": {"La": 22.5, "Pd": 20.9, "Zn": 15.7}}, "ground_state": {"method": "r²SCAN", "program": "our DFT code", "energy_above_hull_meV_per_atom": 72, "magnetic_order": "none"}, "run_times": {"this_property": ["Our DFT code, r²SCAN single point with Bader charges (8 atoms, 640 k-points): 33 s on 4 vCPUs (AMD EPYC)."]}}